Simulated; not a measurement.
{"formula": "RaCr(AsO4)2", "space_group": "C2/m", "property": "magnetic ground state among collinear orders", "method": {"name": "r²SCAN+U (U = 1 eV on Cr)", "program": "dft", "known_error": "On oxides and halides with a U in our tests, it told rightly whether a magnet has a net moment or is an antiferromagnet in 158 of 184, missed measured ordered moments by 0.3 μB on average, and gave an order to 10 of 11 that really have none."}, "notes": ["The moments are spins alone, and a site's is that within a sphere whose radius is about 0.4 of its atom's shortest bond.", "A label such as O1 counts that element's sites, in the structure's order.", "The values with spin–orbit coupling rest on a further run, with no atom moved and the spins started along c. All the others leave it out.", "Nearly all the compounds of Ra from which the hull is built are copies of like elements' compounds, so a missing competing phase is likelier than usual."], "caution": "Some of these results are doubtful; see the notes after them.", "structure": {"cell": {"a": 8.129, "b": 5.399, "c": 8.012, "beta": 95.72}, "sites": [["Ra", "2a", 0, 0, 0], ["Cr", "2c", 0, 0, 0.5], ["As", "4i", 0.3761, 0, 0.693], ["O", "4i", 0.2278, 0, 0.5269], ["O", "4i", 0.3179, 0, 0.8862], ["O", "8j", 0.0041, 0.2449, 0.3234]], "relaxed_in": "r²SCAN+U (U = 1 eV on Cr)", "starting_structure": "a guess, made by putting other elements into another crystal's structure, with its cell estimated from like compounds, by learned potentials and a fit to DFT's volumes"}, "values": {"magnetic_order": "antiferromagnetic", "kind_of_order_is_decided_in_this_method": true, "net_moment_μB_per_formula_unit": 0.0, "site_moments_μB": {"Cr": [1.73, -1.73], "O1": [0.06, -0.06]}, "with_spin_orbit": {"sizes_of_spin_moments_μB": {"Cr": 1.73}}, "without_it_on_the_same_k_points": {"sizes_of_spin_moments_μB": {"Cr": 1.73}}, "list_of_orders": [{"order": "the ground state's order (spins opposed in half of the Cr–Cr pairs at 4.88 Å and all at 8.01 Å)", "energy_meV_per_magnetic_atom": -3.2}, {"order": "spins opposed in half of the Cr–Cr pairs at 4.88 Å and none at 8.01 Å", "energy_meV_per_magnetic_atom": -3.1}, {"order": "spins opposed in none of the Cr–Cr pairs at 4.88 Å and all at 8.01 Å", "energy_meV_per_magnetic_atom": -0.1}, {"order": "parallel spins", "energy_meV_per_magnetic_atom": 0}, {"order": "spins opposed in all of the Cr–Cr pairs at 4.88 Å and all at 8.01 Å", "energy_meV_per_magnetic_atom": 1.8}]}, "ground_state": {"method": "r²SCAN+U", "program": "dft", "energy_above_hull_meV_per_atom": 22}, "notes_on_the_results": {"notes": ["By their coarse meshes of k-points, the list's energies can be several meV off.", "Spins are opposed in half of the Cr–Cr pairs at 4.88 Å and in all at 5.40 Å. The spins form alternating (1 1 −1) layers, 4.0 Å apart.", "This is the lowest state found from 11 collinear starts. The list's distances and energies, per Cr, are from rougher runs with fewer k-points, on the structure relaxed from parallel spins. With the two compared states relaxed and with the full k-points, this state lies 3.7 meV per Cr below parallel spins. The list leaves out further states, from +1.9 up.", "The electrons with a U may settle in several states, and this is the lowest that a search found in this cell.", "In our tests on oxides of tetravalent or pentavalent Cr, so narrow a gap in r²SCAN with a U was typically a quarter of HSE06's. So it may be several times too narrow, though the only one that we could set against measurement was too wide."]}}